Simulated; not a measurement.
{"formula": "Sr2RhPt3As4", "space_group": "P-4m2", "property": "orbital make-up of the electronic states", "method": {"name": "r²SCAN, with Löwdin's projections of the states", "program": "our DFT code", "known_error": "In our tests on 61 crystals, our DFT code and VASP agreed within 0.05 eV on a centre and 1 point on a share nine times in ten, but another choice of orbitals often changes a share by 10 to 60% of itself, and typically moves a centre by 0.1 eV, or by 0.3 for an early metal's d and 0.7 for a metal's p."}, "notes": ["Our DFT code projects the states on free atoms' orbitals, made orthogonal by Löwdin's method, and our own script averages over energy, so counts and shares are approximate.", "A shell's centre is the mean energy of the middle 80% of its filled states, over all its element's atoms, and its marks are the means around their 10% and 90% points. Its count includes its share of the bonds, so a formally empty shell has one too.", "Energies are from the Fermi level, and states are counted down to −12 eV, or −17 for As 4s and As 4p. A shell may have gaps between its marks, so its centre is a mean and needn't be a level. Weight in a distant band can pull a mark far out, and the centre too.", "Densities of states are of both spins, and are converged to about 5%, except beside narrow peaks and in dips. Those at the Fermi level are averaged over about 0.1 eV, so beside a steep edge they take in its tail.", "The rest of the states lies in shells that aren't named, such as most elements' outer s, or in no orbital, as between the atoms. Most metals' empty p shells aren't projected on, so their neighbours' counts and shares take in part of that weight.", "The empty d shell of Sr is projected on for the shares, and not for the counts.", "The d shell of Sr is wide enough to take in part of the neighbours' states, so its weight at the Fermi level can be too high.", "These states are calculated without spin–orbit coupling, which would split Pt 5d."], "values": {"filled_shells": {"Rh 4d": {"electrons_per_atom": 8.4, "centre_eV": -2.36, "lower_mark_eV": -4.5, "upper_mark_eV": -0.6}, "Pt 5d": {"electrons_per_atom": 8.9, "centre_eV": -3.85, "lower_mark_eV": -5.8, "upper_mark_eV": -1.7}, "As 4s": {"electrons_per_atom": 1.7, "centre_eV": -11.75, "lower_mark_eV": -13.0, "upper_mark_eV": -4.9}, "As 4p": {"electrons_per_atom": 3.7, "centre_eV": -4.27, "lower_mark_eV": -6.6, "upper_mark_eV": -0.8}}, "states_at_the_fermi_level_per_eV_per_atom": 0.59, "mean_states_per_eV_per_atom_in_ranges_from_the_fermi_level": {"−1.5 to 0 eV": 0.51, "−0.3 to 0 eV": 0.6, "0 to 0.3 eV": 0.6, "0 to 1.5 eV": 0.38}, "shares_at_the_fermi_level_percent": {"As 4p": 32, "Pt 5d": 23, "Rh 4d": 21, "Sr 4d": 12, "As 4s": 5, "the rest": 8}, "states_at_the_fermi_level_per_eV_per_atom_of_its_element": {"Sr 4d": 0.36, "Rh 4d": 1.22, "Pt 5d": 0.45, "As 4s": 0.073, "As 4p": 0.48}}, "structure": {"cell": {"a": 4.47, "c": 9.883}, "sites": [["Sr", "2g", 0, 0.5, 0.2539], ["Rh", "1a", 0, 0, 0], ["Pt", "1b", 0.5, 0.5, 0], ["Pt", "2g", 0, 0.5, 0.6191], ["As", "1c", 0.5, 0.5, 0.5], ["As", "1d", 0, 0, 0.5], ["As", "2g", 0, 0.5, 0.8752]], "relaxed_in": "r²SCAN", "starting_structure": "a calculated one from the Alexandria database"}, "ground_state": {"method": "r²SCAN", "program": "our DFT code", "energy_above_hull_meV_per_atom": 89, "magnetic_order": "none"}, "notes_on_the_results": {"notes": ["Within 1.5 eV of the Fermi level the density of states, per eV and atom and averaged over about 0.1 eV, is highest (0.69) at −0.35 eV. Within 1.5 eV of the Fermi level it is lowest (0.26) at +0.75 eV."]}, "run_times": {"this_property": ["Our DFT code, r²SCAN single point with density of states, 2 runs (10 atoms, 256 k-points, 1,575-point k-mesh for the density of states): 25 to 33 s each on 16 vCPUs (AMD EPYC).", "Of these, the runs added for the analysis of the shells (methods run: r²SCAN) used 6.7 vCPU-minutes.", "Of these, the runs added for the analysis of the Fermi level (methods run: r²SCAN) used 8.8 vCPU-minutes.", "A calculation may also rest on runs that weren't added for it."]}}